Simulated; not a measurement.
{"formula": "Sr2(CN2)Cl2", "space_group": "C2/m", "property": "Seebeck coefficient against doping and temperature", "of": {"carriers": "electrons"}, "method": {"name": "Boltzmann equation at a constant relaxation time, on HSE06's bands with spin–orbit coupling, as our own script fitted them to its levels and r²SCAN's", "program": "The DFT code and BoltzTraP2 26.3.1", "known_error": "In our only tests with gaps over 1 eV in r²SCAN, on three oxides and TiCoSb, whose gaps reach 2.2 eV, it fell short of all 14 measured coefficients, typically by a third."}, "notes": ["BoltzTraP2 interpolated the bands from 270 k-points that symmetry leaves distinct, and misses further points near the edges by about 1 meV.", "Each mass is that of one parabolic band with as many electrons and the same conductivity or Seebeck coefficient.", "The values without an axis are for grains of all orientations side by side. In so low a symmetry the axes are the conductivity's principal ones, which are found anew at each doping and temperature.", "While one sign of carrier conducts, the coefficient depends on how the relaxation time changes with energy, and not on its length. The second set of values has scattering in proportion to the density of states, which in doped crystals missed measurements by more, nearly always falling short, and sometimes had the wrong sign.", "Doping only moves the Fermi level in the static crystal's bands, which is crude at 10²¹ per cm³. Phonon drag and polarons are left out, and whether the crystal can be so doped or so heated isn't calculated.", "The remaining notes are on the crystal's structure and ground state.", "The gap in r²SCAN is typically 20 to 30% too narrow, by our tests."], "caution": "Some of these results are doubtful; see the notes after them.", "structure": {"cell": {"a": 9.655, "b": 4.267, "c": 7.275, "beta": 97.98}, "sites": [["Sr", "4i", 0.3179, 0, 0.2284], ["C", "2a", 0, 0, 0], ["N", "4i", 0.1151, 0, 0.946], ["Cl", "4i", 0.37, 0, 0.6488]], "relaxed_in": "r²SCAN", "starting_structure": "a measured one from the Crystallography Open Database"}, "values": {"net_doping_per_cm3": [1e+18, 1e+19, 1e+20, 1e+21], "seebeck_coefficient_microvolt_per_K": {"300 K": [-402, -212, -66, null], "600 K": [-492, -296, -124, -65], "900 K": [-552, -355, -176, -90]}, "seebeck_coefficient_with_scattering_by_density_of_states_microvolt_per_K": {"300 K": [-352, -168, -40, null], "600 K": [-441, -247, -81, 56], "900 K": [-492, -296, -115, 31]}, "seebeck_coefficient_by_axis_microvolt_per_K": {"best conducting": {"300 K": [-403, -212, -67, null], "600 K": [-493, -298, -126, -57], "900 K": [-553, -357, -177, -82]}, "second": {"300 K": [-401, -210, -66, null], "600 K": [-491, -295, -124, -71], "900 K": [-553, -357, -180, -94]}, "third": {"300 K": [-402, -212, -66, null], "600 K": [-491, -295, -120, -69], "900 K": [-548, -351, -169, -97]}}, "conductivity_over_relaxation_time_1e18_per_ohm_m_s": {"300 K": [0.057, 0.57, 5.4, null], "600 K": [0.055, 0.55, 5.2, 31], "900 K": [0.051, 0.51, 4.7, 27]}, "conductivity_over_relaxation_time_by_axis_1e18_per_ohm_m_s": {"best conducting": {"300 K": [0.066, 0.66, 6.3, null], "600 K": [0.064, 0.64, 6.2, 37], "900 K": [0.06, 0.6, 5.7, 33]}, "second": {"300 K": [0.06, 0.59, 5.5, null], "600 K": [0.057, 0.57, 5.3, 36], "900 K": [0.053, 0.52, 4.9, 31]}, "third": {"300 K": [0.045, 0.45, 4.3, null], "600 K": [0.044, 0.43, 4.1, 20], "900 K": [0.04, 0.4, 3.7, 19]}}, "fermi_level_above_the_conduction_band_bottom_eV": {"300 K": [-0.06, 0.01, 0.15, null], "600 K": [-0.17, -0.04, 0.14, 0.48], "900 K": [-0.3, -0.12, 0.1, 0.43]}, "conductivity_mass_in_electron_masses": {"300 K": [0.49, 0.5, 0.52, null], "600 K": [0.51, 0.52, 0.54, 0.92], "900 K": [0.55, 0.56, 0.59, 1.0]}, "seebeck_mass_in_electron_masses": {"300 K": [0.49, 0.49, 0.49, null], "600 K": [0.49, 0.49, 0.5, 1.1], "900 K": [0.52, 0.53, 0.56, 1.1]}, "highest_power_factor_over_relaxation_time_1e10_W_per_m_K2_s": {"300 K": 3.3, "600 K": 13, "900 K": 22}, "doping_at_that_power_factor_per_cm3": {"300 K": 8e+20, "600 K": 1e+21, "900 K": 1e+21}, "seebeck_coefficient_at_that_power_factor_microvolt_per_K": {"300 K": -33, "600 K": -65, "900 K": -90}, "with_a_coefficient_of_at_least_100_microvolt_per_K": {"highest_power_factor_over_relaxation_time_1e10_W_per_m_K2_s": {"300 K": 2.9, "600 K": 8.0, "900 K": 19}, "doping_at_that_power_factor_per_cm3": {"300 K": 3e+19, "600 K": 9e+19, "900 K": 5e+20}, "seebeck_coefficient_at_that_power_factor_microvolt_per_K": {"300 K": -138, "600 K": -131, "900 K": -101}}, "gap_of_these_bands_eV": 5.46}, "ground_state": {"method": "r²SCAN", "program": "dft", "energy_above_hull_meV_per_atom": 0, "magnetic_order": "none"}, "notes_on_the_results": {"notes": ["The bands are r²SCAN's, corrected by a fit to HSE06's own levels at 61 k-points. Near the edges the fit misses a point that is left out of it by about 1 meV, on average.", "The bands have a gap of 5.46 eV, against a gap of 4.76 eV in r²SCAN with spin–orbit coupling.", "Within 0.3 eV of their bottom, the conduction bands have minima at Γ (one valley).", "A null Seebeck coefficient at one doping is where the Fermi level would lie over 0.5 eV beyond the gap, which wasn't calculated.", "The highest power factor is sought among the dopings of 10¹⁷ to 10²¹ per cm³ that give the coefficient the carriers' own sign, and leave the Fermi level within 0.5 eV of the gap. At 300, 600 and 900 K it is still rising at one of those limits. At 300, 600 and 900 K its coefficient is under 100 μV/K in size, so the carriers' own conduction of heat would leave a poor thermoelectric."]}, "run_times": {"this_property": ["r²SCAN+SOC single point with band energies, 5 runs (7 atoms, 72 k-points): from 6 s (bands at 13 k-points) to 17 s (bands at 182 k-points) on 16 vCPUs (AMD EPYC), summing to 47 s.", "Gaussian-process model of a hybrid's correction to the bands, 3 runs: 1 to 2 s each on 4 vCPUs (Intel Xeon), summing to 4 s.", "HSE06+SOC single point with band energies, 2 runs (7 atoms, 36 k-points, light settings): 34 s (bands at 20 k-points) and 45 s (bands at 28 k-points) on 16 vCPUs (AMD EPYC).", "BoltzTraP2, band interpolation and Boltzmann transport (7 atoms, 5 bands, 270 irreducible k-points): 5 s on 4 vCPUs (Intel Xeon).", "BoltzTraP2, band interpolation and search for valleys (7 atoms, 5 bands, 270 irreducible k-points): 3 s on 4 vCPUs (Intel Xeon).", "Together these used 34 vCPU-minutes."]}}